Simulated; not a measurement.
{"formula": "Cs3Nb2AsSe11", "space_group": "Cc", "property": "relaxed structure and ground state", "method": {"name": "PBE", "program": "VASP 6.6.1", "in_general": "The crystal is relaxed with density functional theory in VASP, a plane-wave PAW code, using PBE, a GGA functional, with spin. DFT starts from a learned potential's guess (PET-MAD or PET-OMat) where that lies near the starting structure, and from the starting structure too where the guess goes far. A few collinear magnetic orders are tried wherever a moment survives, and the relaxation keeps the starting symmetry unless such an order lowers it. All this is at 0 K, for perfectly ordered crystals, without zero-point energy, spin–orbit coupling, a Hubbard U or long-range dispersion forces. VASP gives the energies, forces and stresses, and our own optimiser moves the atoms and the cell, with the stress corrected for the finite cutoff."}, "values": {"volume_Å3_per_atom": 34.4, "density_g_per_cm3": 4.34, "formation_energy_eV_per_atom": -0.778, "band_gap_eV": 1.16, "least_direct_gap_eV": 1.25, "magnetic_order": "none"}, "structure": {"cell": {"a": 15.569, "b": 14.488, "c": 10.431, "beta": 96.19}, "sites": [["Cs", "4a", 0, 0.071, 0], ["Cs", "4a", 0.1111, 0.418, 0.7624], ["Cs", "4a", 0.2527, 0.0738, 0.6615], ["Nb", "4a", 0.1972, 0.2324, 0.2716], ["Nb", "4a", 0.3805, 0.3034, 0.0877], ["As", "4a", 0.4644, 0.1732, 0.8286], ["Se", "4a", 0.0255, 0.1631, 0.6658], ["Se", "4a", 0.0918, 0.3049, 0.09], ["Se", "4a", 0.1119, 0.335, 0.4274], ["Se", "4a", 0.1358, 0.09, 0.3272], ["Se", "4a", 0.2101, 0.2141, 0.0222], ["Se", "4a", 0.2958, 0.4551, 0.0296], ["Se", "4a", 0.2979, 0.4005, 0.246], ["Se", "4a", 0.3151, 0.2626, 0.4659], ["Se", "4a", 0.3633, 0.1808, 0.2858], ["Se", "4a", 0.3902, 0.1234, 0.0164], ["Se", "4a", 0.4006, 0.3236, 0.8401]], "relaxed_in": "PBE", "starting_structure": "a measured one from the Crystallography Open Database", "before_relaxation": {"space_group": "Cc", "cell": {"a": 15.254, "b": 13.748, "c": 10.187, "beta": 98.37}, "sites": [["Cs", "4a", 0, 0.0683, 0], ["Cs", "4a", 0.1088, 0.4239, 0.7581], ["Cs", "4a", 0.2521, 0.0761, 0.6726], ["Nb", "4a", 0.1986, 0.2302, 0.2736], ["Nb", "4a", 0.3805, 0.2973, 0.0875], ["As", "4a", 0.4662, 0.1649, 0.8272], ["Se", "4a", 0.0277, 0.1669, 0.6697], ["Se", "4a", 0.0895, 0.3078, 0.084], ["Se", "4a", 0.1156, 0.336, 0.4323], ["Se", "4a", 0.1316, 0.0873, 0.3293], ["Se", "4a", 0.2045, 0.2109, 0.0186], ["Se", "4a", 0.2949, 0.4583, 0.0279], ["Se", "4a", 0.3017, 0.4036, 0.2461], ["Se", "4a", 0.3247, 0.2558, 0.4738], ["Se", "4a", 0.3655, 0.17, 0.2918], ["Se", "4a", 0.3957, 0.1104, 0.0126], ["Se", "4a", 0.3973, 0.3198, 0.8341]]}}, "measured": ["Measured at an unlisted temperature: a = 15.254 Å, b = 13.748 Å, c = 10.187 Å and β = 98.37° (Do and Kanatzidis, Journal of Alloys and Compounds 381, 41, 2004; COD 1536475). The relaxed volume is 10.7% larger. In the measured cell, the relaxed fractional coordinates put every atom within 0.21 Å of its measured place. One Cs atom's nearest As in the measured crystal lies at 4.08 Å, and in the relaxed one those two lie 4.44 Å apart. Either the calculation or the measurement may be at fault, since published coordinates are often much less sure than the cell."], "notes_on_the_results": {"notes": ["Relaxed Cs₃Nb₂AsSe₁₁: space group Cc, 34 atoms in the primitive cell, 34.40 Å³ per atom, 4.34 g/cm³", "Neighbours: Cs1 has 11 Se at 3.64 to 4.30 Å [1 more Se at 4.63 Å]. Cs2 has 11 Se at 3.70 to 4.40 Å and 1 As at 4.44 Å [1 more Se at 4.70 Å]. Cs3 has 10 Se at 3.55 to 4.58 Å and 1 As at 3.84 Å [1 more Se at 4.71 Å]. Nb1 has 7 Se at 2.37 to 2.92 Å [distorted NbSe₇ pentagonal bipyramid]. Nb2 has 7 Se at 2.37 to 2.96 Å [distorted NbSe₇ pentagonal bipyramid]. As has 3 Se (1 at 2.40, 1 at 2.42 and 1 at 2.49 Å) and 2 Cs at 3.84 and 4.44 Å. Se1 and Se4 have 1 Nb at 2.37 Å and 4 Cs at 3.55 to 4.02 Å. Se2 and Se6 have 1 Se at 2.39 to 2.43 Å, 1 Nb at 2.59 to 2.60 Å (Se–Se–Nb 63°) and 3 Cs (2 at 3.64 to 3.83 and 1 at 4.36 to 4.40 Å). Se3 has 1 As at 2.42 Å, 1 Nb at 2.66 Å (As–Se–Nb 103°) and 2 Cs at 3.70 and 3.97 Å. Se5 has 1 Se at 2.43 Å, 2 Nb at 2.64 and 2.96 Å and 4 Cs at 3.86 to 4.44 Å. Se7 and Se9 have 1 Se at 2.39 to 2.41 Å, 2 Nb at 2.61 to 2.92 Å and 2 Cs at 3.91 to 4.22 Å. Se8 has 1 Se at 2.41 Å, 1 Nb at 2.62 Å (Se–Se–Nb 64°) and 2 Cs at 3.61 and 3.74 Å. Se10 has 1 As at 2.49 Å, 1 Nb at 2.72 Å (As–Se–Nb 89°) and 3 Cs (1 at 3.97, 1 at 4.11 and 1 at 4.13 Å). Se11 has 1 As at 2.40 Å, 1 Nb at 2.65 Å (As–Se–Nb 92°) and 2 Cs at 4.18 and 4.30 Å. The shortest Nb–Nb distance is 3.75 Å.", "Formation energy: −0.778 eV per atom, from bcc Cs (space group Im-3m), bcc Nb (space group Im-3m), grey As (space group R-3m) and trigonal Se (space group P3_121).", "Magnetism: no moments survive from a start with parallel spins.", "Band gap (PBE): 1.16 eV, indirect, from Γ to a point near k = (0.96, 0, −0.45). The least direct gap is 1.25 eV, at a point near k = (0.91, 0, −0.43). Here k is in the reciprocal axes of the conventional cell."]}, "run_times": {"this_calculation": ["The learned potential PET-MAD, first guess at the structure, which DFT may not use (34 atoms): 17 s on 4 vCPUs (AMD EPYC).", "VASP, PBE single point, 2 runs (34 atoms): 3.4 min (9 k-points, spin-polarised, light settings) and 4.7 min (24 k-points) on 32 vCPUs.", "The learned potential PET-OMat, finite-difference Hessian to precondition DFT's relaxation (34 atoms): 18 s on 4 vCPUs (AMD EPYC).", "VASP, PBE relaxation (34 atoms, 9 k-points, 5 steps): 8.4 min on 32 vCPUs (Intel Xeon).", "VASP, PBE single point with band energies (34 atoms, 12 k-points, bands at 96 k-points): 21 min on 32 vCPUs (AMD EPYC).", "Together these used 20 vCPU-hours."]}}